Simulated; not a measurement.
{"formula": "K2NpGeSe4", "space_group": "P2/m", "property": "magnetic ordering temperature, exchange couplings and magnons", "method": {"name": "r²SCAN+rVV10 fit to collinear orders' energies, with a classical Monte Carlo", "program": "The DFT code and UppASD 6.0.2", "known_error": "Our tests had too few crystals with such spins to give its error."}, "notes": ["The couplings are from the energies of collinear orders, with the relaxed crystal held. 16 runs were made, in cells of up to 32 atoms. The k-meshes have 20 to 48 points.", "The Curie–Weiss temperature is much rougher than an ordering temperature, and can have the wrong sign where couplings compete.", "With the same couplings, quantum spins S would have mean-field and Curie–Weiss temperatures (S + 1)/S times as large as these classical ones.", "The remaining notes are on the crystal's structure and ground state.", "A partly filled 5f shell has several states in r²SCAN, and a calculation can end in one that is up to 0.1 eV per atom above the lowest, with another gap and another ranking of the magnetic orders.", "The ground state's moments on neptunium are the spins alone, without the orbital moments that spin–orbit coupling brings. The real moments on neptunium, and their order, may be quite different, or they may vanish.", "r²SCAN puts the filled 5f levels of neptunium too high and the empty ones too low, so the real gap may be much wider than r²SCAN's.", "r²SCAN+rVV10 can choose the wrong magnetic order, or give one to a crystal that really has none."], "caution": "Some of these results are doubtful; see the notes after them.", "values": {"neel_temperature_K": null}, "structure": {"cell": {"a": 7.254, "b": 4.192, "c": 7.805, "beta": 107.49}, "sites": [["K", "1a", 0, 0, 0], ["K", "1e", 0.5, 0.5, 0], ["Np", "1f", 0, 0.5, 0.5], ["Ge", "1g", 0.5, 0, 0.5], ["Se", "2m", 0.2346, 0, 0.7043], ["Se", "2n", 0.2604, 0.5, 0.3001]], "relaxed_in": "r²SCAN+rVV10", "starting_structure": "a calculated one from the Alexandria database"}, "ground_state": {"method": "r²SCAN+rVV10", "program": "dft", "energy_above_hull_meV_per_atom": 56, "magnetic_order": "antiferromagnetic"}, "notes_on_the_results": {"notes": ["Because of the f moments of Np, none of the figures below is given as a value.", "They are fitted to E = −Σ J e·e over pairs of unit vectors, so a positive J favours parallel spins. There are 5 couplings, out to 8.4 Å, which take in those of longer bonds. Of the couplings, 1 is too small to tell from none, and taken as none. The fit misses the energies by 0.02 meV per spin, where those energies span 11 meV per spin. The spins are Np 3.0 μB, by the orders' net moments. Spin–orbit coupling is left out, and the functional describes the f moments of Np badly, so what follows may be far from the truth.", "The chief couplings in meV, each with the first atom's number of such neighbours and how their spins lie: Np–Np +4.77 (2 at 4.19 Å, parallel), −0.68 (2 at 7.25 Å, opposed), −0.22 (4 at 8.38 Å, opposed), −0.21 (2 at 8.38 Å, parallel).", "All of one atom's couplings add up to: Np +11.4 meV. In such a sum each counts as positive where it favours this order. In the model, parallel spins lie 2.2 meV per spin above this order, with the structure held.", "In the model this order is stable against every small turn, so no spiral, canting or other order lies lower.", "In a classical Monte Carlo (UppASD) it orders at 15 K, against 44 K in mean field. In one direction its order has next to no stiffness, since its layers or chains are hardly coupled or since couplings cancel, and a lone layer or chain of such spins never quite orders. So the Monte Carlo's figure is only an estimate: the temperature at which the order spreads across the finite sample that was simulated, or across one of its layers. Whether and where the real crystal orders would depend on its anisotropy and on quantum fluctuations, which are left out. The Curie–Weiss temperature is +27 K for these classical spins.", "Magnons, by UppASD's linear spin-wave theory without anisotropy: their band is 14 meV wide, and long waves travel at 1.9 km/s in the fastest direction. The long waves' speed in the slowest direction couldn't be settled."]}, "run_times": {"this_property": ["r²SCAN+rVV10 single point, 16 runs (spin-polarised): from 51 s (16 atoms, 48 k-points) to 5.5 min (32 atoms, 24 k-points) on 16 vCPUs, summing to 35 min.", "UppASD, classical Heisenberg Monte Carlo temperature scan with the model's ground state and spin waves (2 spins and 10 couplings per cell, supercells of some thousands of spins): 17 s on 16 vCPUs (AMD EPYC).", "Together these used 9.4 vCPU-hours."]}}